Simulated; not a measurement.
{"step": "CHOH* → CH* + OH*", "face": "Ni₂Al₃(10-11)", "about": "Part of a network of reactions for the thermal atomic layer deposition of Ni2Al3 on itself. The slab was cut from the crystal at rev-vdW-DF2's lattice (a = 4.023, c = 4.895 Å), and is 8.5 Å thick, with its lowest 56% of atoms held and Al outermost. In rev-vdW-DF2 it had the lowest surface energy of 27 endings of 9 low-index faces that aren't polar, each in its smallest cell, at chemical potentials midway between those of the film's equilibria with its two neighbouring solids. In rev-vdW-DF2's tests of this slab with Cl, CO and an adatom, a finer k-mesh than the energies' moved an energy of adsorption by up to 0.01 eV (0.9%), a wider cell (where the site was the same) by 0.01 eV (0.9%), and more held layers by 0.04 eV (2.9%), where the percentages are of those energies' mean size.", "method": "Plane-wave PAW DFT in our DFT code. rev-vdW-DF2 made the structures and vibrations, from starts that learned potentials proposed, and r²SCAN+rVV10, optB88-vdW and RPBE are single points on those structures. optB88-vdW is close kin to rev-vdW-DF2, so their agreement shows little, and RPBE has no dispersion, so it binds large fragments too weakly. A star marks what is adsorbed. Each fragment is alone in its cell on a clean face, where a film that grows is crowded and rough. Energies are electronic, with no zero-point energy unless they say so. The slab is Al60Ni30, with its lowest 50 atoms held, in a cell of 1.21 nm² by 25 Å, with a dipole correction. Its k-mesh is 2×2 shifted for structures and 3×3 for energies, which are extrapolated from a Gaussian smearing of 0.2 eV. Each energy had a search for lower electronic states. rev-vdW-DF2's also tested for a magnet, and the other methods have spin only where it found one. Wavenumbers are with the slab held still, so by the reduced mass the stretch of a bond to one of its atoms is too low, by up to about half where that atom is much the lighter. Reactants and products are each at their lowest found, and apart, from runs that aren't among those timed here. Atoms count as bonded within 1.22 times the sum of their covalent radii plus 0.1 Å, and hollows of different stacking aren't told apart.", "search": "The learned potential PET-MAD began 18 scans and 40 guesses with the bonds half made, and refined the lowest, which it also tried at 24 other places. Another learned potential climbed from 32 copies of the lowest tops. DFT tried 4 of the lowest paths, and a lower one may exist. Moves between sites and conformers are taken to be faster than the step. One calculator jumped between all these structures, which is the likely cause of any warning on its trajectory's energy.", "known_errors": ["Against 15 barriers of small molecules on Ru, Rh, Ir and NiAl, derived from measurements (three are those of functionals that match molecular beams, one of them RPBE), the mean absolute error was 0.41 eV (46% of the mean size) in rev-vdW-DF2, 0.50 (55%) in r²SCAN+rVV10, 0.35 (39%) in optB88-vdW and 0.16 (18%) in RPBE. On average rev-vdW-DF2 put the 7 from the gas 0.56 eV (77%) too low, the 5 splittings on the surface 0.29 eV (31%) too low and the 3 recombinations 0.28 eV (22%) too high. In rev-vdW-DF2, 29 differences between them of over 0.2 eV (0.87 on average) were 58% off, and 86% had the right sign. So rev-vdW-DF2 missed our pass mark (0.2 eV and 25%, with differences under 50% off and 85% right in sign). RPBE met it. Trends between faces are barely tested. No measured case had a halogen, a precursor or a large ligand, or was on Mo or a silicide.", "A random 162 steps were searched again on PET-MAD alone, about three times as hard and from another seed. In rev-vdW-DF2 its top was over 0.1 eV lower (about 14% of a typical barrier) in 24, and that much higher in 11. Only 10 of the lower ones were converged saddles that lead to the products, and those were at most 0.5 eV lower.", "As a test of the program alone, VASP made r²SCAN+rVV10 single points on the same structures for 1099 steps of smaller fragments without spin. Its barriers differed from our DFT code's by a mean 0.004 eV (0.6% of their mean size), and by at most 0.03."], "outcome": "The top is a saddle that was converged on DFT's forces, with a negative curvature along its mode. DFT relaxations from its two sides gave the structures before and after it. Those could stop at 0.05 eV/Å, so either may be a shelf and no true minimum.", "top_above_the_reactants_eV": {"rev-vdW-DF2": 0.25, "r²SCAN+rVV10": 0.2, "optB88-vdW": 0.22, "RPBE": 0.3, "range": "0.10 eV, 41% of their mean size (0.05 eV without RPBE)"}, "reaction_energy_eV": {"rev-vdW-DF2": -2.78, "r²SCAN+rVV10": -3.12, "optB88-vdW": -2.81, "RPBE": -2.73, "range": "0.39 eV, 14% of their mean size (0.34 eV without RPBE)", "signs": "agree"}, "rates": {"about": "By transition-state theory, at kT/h over the highest in free energy of the top and the two sides, with no tunnelling, diffusion or count of equivalent paths. Where two fragments meet, a constant is per site, and is to be multiplied by both coverages. The adsorbate's atoms vibrate harmonically on a rigid slab, with imaginary modes and those under 50 cm⁻¹ raised to that, which understates the entropy of what is loosely bound.", "°C": [200, 300, 400], "forward": {"rev-vdW-DF2_zero_point_change_to_the_top_eV": -0.07, "rev-vdW-DF2_prefactor_over_the_top_at_300_°C_per_s": "1.4e+13", "log10_rate_constant_per_s": {"rev-vdW-DF2": [11.1, 11.5, 11.8], "r²SCAN+rVV10": [11.6, 11.9, 12.2], "optB88-vdW": [11.4, 11.8, 12.0], "RPBE": [10.6, 11.1, 11.5], "range": [1.0, 0.8, 0.7], "range_without_RPBE": [0.5, 0.4, 0.4]}}, "backward": {"rev-vdW-DF2_zero_point_change_to_the_top_eV": -0.01, "rev-vdW-DF2_prefactor_over_the_top_at_300_°C_per_s": "1.2e+13", "log10_rate_constant_per_s": {"rev-vdW-DF2": [-19.1, -13.4, -9.5], "r²SCAN+rVV10": [-22.2, -16.0, -11.7], "optB88-vdW": [-19.1, -13.5, -9.5], "RPBE": [-19.0, -13.4, -9.4], "range": [3.2, 2.6, 2.3], "range_without_RPBE": [3.1, 2.6, 2.2]}}}, "in_rev-vdW-DF2": {"apart": {"CHOH*": "C to 2 Al; O to 1 Al", "CH*": "C to 4 Al", "OH*": "O to 2 Al"}, "along_the_path": {"before": {"eV_against_the_top_on_the_structures_mesh": -0.08, "parting_C1–O3_Å": 1.59, "bonded": "C to 2 Al; O to 1 Al"}, "top": {"eV_against_the_top_on_the_structures_mesh": 0.0, "parting_C1–O3_Å": 1.9, "bonded": "C to 2 Al; O to 1 Al"}, "after": {"eV_against_the_top_on_the_structures_mesh": -3.07, "parting_C1–O3_Å": 3.21, "bonded": "C to 4 Al; O to 2 Al"}}, "at_the_top": {"bonds_to_the_slab_Å": {"C1–Al(s)": [1.96, 2.03], "O3–Al(s)": [1.89]}, "own_bonds_Å": {"C1–H2": 1.1, "O3–H4": 0.98}, "bader_charge_e": -1.79, "bader_charges_e": {"C1": -1.16, "H2": 0.04, "O3": -1.22, "H4": 0.55}, "work_function_eV": {"clean": 3.87, "with_it": 3.63}, "largest_move_of_a_slab_atom_Å": 0.49, "wavenumbers_cm-1": "349i 132 198 371 421 484 556 685 844 958 3010 3630", "structure_Å": "C1 0.00 0.00 1.52; H2 -0.11 0.30 2.57; O3 0.04 -1.88 1.80; H4 -0.47 -2.01 2.62; Al(s) 1.43 0.47 0.17; Al(s) -1.26 0.02 0.02; Al(s) -0.47 -2.77 0.22"}}, "run_times": ["a search for a fragment's poses with the learned potential PET-MAD (94 atoms): 197 s on 16 vCPUs (AMD EPYC).", "a search for a step's saddles with the learned potential PET-MAD (94 atoms): 807 s on 16 vCPUs (AMD EPYC).", "rev-vdW-DF2 search for a saddle and its ends in our DFT code, with the learned potential PET-MAD choosing the steps, 2 runs (94 atoms): 1,192 to 2,389 s each on 16 vCPUs (Intel Xeon).", "rev-vdW-DF2 relaxation of a slab in our DFT code (90 atoms): 31 s on 16 vCPUs (AMD EPYC).", "rev-vdW-DF2 single point on a slab in our DFT code, with a search for lower electronic states, 3 runs (90 to 94 atoms): 43 to 650 s each on 16 vCPUs (AMD EPYC, Intel Xeon).", "r²SCAN+rVV10 single point on a slab in our DFT code, with a search for lower electronic states, 2 runs (90 to 94 atoms): 135 to 144 s each on 16 vCPUs (AMD EPYC).", "optB88-vdW single point on a slab in our DFT code, with a search for lower electronic states, 2 runs (90 to 94 atoms): 32 to 93 s each on 16 vCPUs (AMD EPYC, Intel Xeon).", "RPBE single point on a slab in our DFT code, with a search for lower electronic states, 2 runs (90 to 94 atoms): 34 to 42 s each on 16 vCPUs (AMD EPYC).", "searches for saddles and their ends with a learned potential, and not DFT (94 atoms): 18 s on one shared H100.", "rev-vdW-DF2 force constants of an adsorbate by finite differences in our DFT code (94 atoms): 677 s on 16 vCPUs (Intel Xeon)."]}